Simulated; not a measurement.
{"formula": "CuAu4Al", "space_group": "Cmmm", "property": "electric field gradients and quadrupole couplings", "method": {"name": "r²SCAN", "program": "dft", "known_error": "These runs use's own PAW data, which differ from the ground state's."}, "notes": ["The gradients are for atoms at rest. Vzz is the tensor's principal value of largest size. A coupling is the size of eQVzz/h, for the isotope's tabulated quadrupole moment Q (Stone, IAEA, INDC(NDS)-0833, 2021). A site's number counts its element's sites in the structure's order.", "Spin–orbit coupling is left out, which can move the gradients at and beside Au. In our tests it moved some heavy elements' by next to nothing, and Bi's in Bi₂Se₃ by over half."], "caution": "Some of these results are doubtful; see the notes after them.", "values": {"sites": {"Cu": {"Vzz_1e21_V_per_m2": -0.68, "asymmetry": 0.13, "isotope": "63Cu", "quadrupole_coupling_size_MHz": 3.63, "highest_NQR_line_MHz": 1.82}, "Au1": {"Vzz_1e21_V_per_m2": 9.49, "asymmetry": 0.6, "Vzz_axis": "along b", "isotope": "197Au", "quadrupole_coupling_size_MHz": 125, "highest_NQR_line_MHz": 66.3}, "Au2": {"Vzz_1e21_V_per_m2": 11.9, "asymmetry": 0.65, "Vzz_axis": "along b", "isotope": "197Au", "quadrupole_coupling_size_MHz": 157, "highest_NQR_line_MHz": 84.1}, "Au3": {"Vzz_1e21_V_per_m2": 5.56, "asymmetry": 0.8, "Vzz_axis": "along b", "isotope": "197Au", "quadrupole_coupling_size_MHz": 73.5, "highest_NQR_line_MHz": 40.5}, "Au4": {"Vzz_1e21_V_per_m2": 4.5, "asymmetry": 0.05, "Vzz_axis": "along c", "isotope": "197Au", "quadrupole_coupling_size_MHz": 59.5, "highest_NQR_line_MHz": 29.8}, "Au5": {"Vzz_1e21_V_per_m2": 6.71, "asymmetry": 0.91, "Vzz_axis": "along b", "isotope": "197Au", "quadrupole_coupling_size_MHz": 88.7, "highest_NQR_line_MHz": 50.2}, "Al": {"Vzz_1e21_V_per_m2": 0.33, "asymmetry": 0.26, "isotope": "27Al", "quadrupole_coupling_size_MHz": 1.16, "highest_NQR_line_MHz": 0.345}}}, "structure": {"cell": {"a": 4.065, "b": 25.225, "c": 4.01}, "sites": [["Cu", "4i", 0, 0.286, 0], ["Au", "2a", 0, 0, 0], ["Au", "2c", 0.5, 0, 0.5], ["Au", "4i", 0, 0.1324, 0], ["Au", "4j", 0, 0.2135, 0.5], ["Au", "4j", 0, 0.3671, 0.5], ["Al", "4j", 0, 0.0679, 0.5]], "relaxed_in": "r²SCAN", "starting_structure": "a calculated one from the Alexandria database"}, "ground_state": {"method": "r²SCAN", "program": "dft", "energy_above_hull_meV_per_atom": 62, "magnetic_order": "none"}, "notes_on_the_results": {"notes": ["At Au1, a coarser mesh of k-points changes the gradient by 9%.", "At Au2, a coarser mesh of k-points changes the gradient by 7%.", "At Au3, a coarser mesh of k-points changes the gradient by 7%.", "At Au4, a coarser mesh of k-points changes the gradient by 15%.", "At Au5, a coarser mesh of k-points changes the gradient by 13%.", "By Löwdin's projections in the DFT code, Au1's d orbitals hold 9.66 electrons, and dxy + dx²−y² − (dxz + dyz)/2 − dz² is +0.01, with z along the axis of Vzz; Au2's d orbitals hold 9.66 electrons, and dxy + dx²−y² − (dxz + dyz)/2 − dz² is +0.01, with z along the axis of Vzz; Au5's d orbitals hold 9.70 electrons, and dxy + dx²−y² − (dxz + dyz)/2 − dz² is 0.00, with z along the axis of Vzz. These counts move charge from anions to cations, so they compare only between sites with like neighbours, and to about 0.03 electron. A positive imbalance makes Vzz more positive, but uneven p orbitals, which aren't counted, often outweigh it.", "The gradient at Au1, Au2, Au3, Au4 and Au5 is less sure than the known error says. Those of linear gold(I) were 11 to 38% too small, and those of square-planar gold(III) up to 1.9 mm/s off, most of all where the measured one is near zero.", "At Cu and Al, a coarser mesh of k-points may change the gradient by up to a quarter, or by 0.04 × 10²¹ V/m² where it is small.", "Where the asymmetry is near 1, Vzz's sign and axis say little."]}, "run_times": {"this_property": ["r²SCAN single point with electric field gradients (12 atoms, 960 k-points): 2.6 min on 4 vCPUs (Intel Xeon).", "r²SCAN single point with electric field gradients on a coarser k-mesh as a check (12 atoms, 528 k-points): 65 s on 4 vCPUs (Intel Xeon).", "r²SCAN single point (12 atoms, 528 k-points): 9 s on 16 vCPUs (AMD EPYC).", "Together these used 17 vCPU-minutes."]}}